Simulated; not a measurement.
{"formula": "Ti2NbIr", "space_group": "Fm-3m", "property": "optical response and colour of a metal", "method": {"name": "r²SCAN", "program": "dft", "known_error": "In our tests on 21 metals, its reflectance near 633 nm missed the measured one by 4 percentage points in the median, but by 19 to 28 in copper, TiN and AuAl₂, and in an earlier test by 38 in VN."}, "notes": ["The spectrum is that of independent particles, without local fields or spin–orbit coupling. The free electrons' damping isn't calculated, but taken as 0.1 eV. The transitions between bands are smeared by 0.1 eV, and their lifetimes, which would smooth peaks and dips, are left out.", "A reflectance is a flat surface's at normal incidence, and the colour is that of its mirror reflection in daylight. They and ε are means over polarisations. The film is free-standing and has that mean ε, and the sunlight is AM1.5G. The sphere is far smaller than the wavelength, and a value for a range is a mean over photon energy. The dip is the lowest clear local minimum from 390 to 750 nm, and its place is only rough.", "The lowest plasmon is taken as the first energy at which ε₁ rises through zero with an ε₂ under 2, or under 5 if that zero is sharp. The strongest peak of energy loss can lie far higher. Over 8 eV ε₁ often grazes zero, so the plasmon can be many eV wide, and another zero could have counted. Its energy hasn't been tested against measurement."], "caution": "The crystal's structure or ground state is in some doubt; see the notes after the results.", "structure": {"cell": {"a": 6.298}, "sites": [["Ti", "8c", 0.25, 0.25, 0.25], ["Nb", "4a", 0, 0, 0], ["Ir", "4b", 0.5, 0.5, 0.5]], "relaxed_in": "r²SCAN", "starting_structure": "a calculated one from the Alexandria database"}, "values": {"unscreened_plasma_energy_of_free_electrons_eV": 6.21, "lowest_plasmon_eV": 13.11, "interband_onset_eV": null, "reflectance_percent": {"450 nm": 63, "550 nm": 58, "633 nm": 54, "650 nm": 54}, "permittivity_at_633_nm": {"ε1": 2.7, "ε2": 22}, "dip_in_reflectance": {"wavelength_nm": 660, "reflectance_percent": 54}, "interband_ε2": {"0.5 eV": 111, "0.75 eV": 88, "1 eV": 32, "1.25 eV": 22, "1.5 eV": 24, "2 eV": 23, "3 eV": 16, "5 eV": 15}, "colour_CIELAB": {"L*": 80, "a*": -2, "b*": -4, "C*": 5}, "sunlight_absorbed_by_an_opaque_piece_percent": 34, "daylight_through_a_10_nm_film_percent": 16, "absorption_of_a_small_sphere_in_water_um2_per_um3": {"400 to 700 nm": 11, "700 to 1350 nm": 4.7}, "mean_interband_ε2_from_800_to_2500_nm": 52}, "ground_state": {"method": "r²SCAN", "program": "dft", "energy_above_hull_meV_per_atom": 49, "magnetic_order": "none"}, "notes_on_the_results": {"notes": ["The mean ε₁ first rises through zero at 1.83 eV, but with an ε₂ of 21 that is too damped to count as a plasmon. The lowest zero that is sharp, or has little loss, is the plasmon at 13.11 eV.", "Up to 8 eV, the mean ε₂ of the transitions between bands has local peaks of 116 at 0.6 eV and 29 at 2.4 eV. It is already over 1 at 0.3 eV, the lowest energy that is looked at, so no onset is given. A clear window, in which it stays under 1 just above the plasmon, is looked for only where the plasmon lies under 5 eV.", "The absorption of a small sphere of it in water has no strong, clear peak between 0.5 and 5 eV, but rises to 35 μm² per μm³ by 5 eV. The sphere's plasmon needs ε₁ near −3.5 and a small ε₂.", "The remaining notes are on the crystal's structure and ground state.", "The crystal lies 49 meV per atom above another structure of this formula, one from OQMD in space group Ama2."]}, "run_times": {"this_property": ["r²SCAN single point with independent-particle optics (4 atoms, 1,024 k-points, 68 bands, k·p interpolation between the k-points): 15 s on 4 vCPUs (AMD EPYC)."]}}